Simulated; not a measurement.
{"formula": "RbNa2VS4", "space_group": "I-42m", "property": "relaxed structure and formation energy", "method": {"name": "r²SCAN+rVV10", "program": "dft"}, "notes": ["A learned potential took the relaxation's first steps, and DFT finished it. No distortion of lower symmetry was looked for, except any that an order of spins or orbitals brings, so the crystal may be unstable against one.", "The hull is built from a list of measured and predicted phases of these elements, in the same method. Most of those were relaxed by a learned potential and then loosely by DFT, which in a few left the potential's cell as it was.", "In our tests the cohesive energies of 22 transition metals missed by 0.4 eV per atom on average, and a compound carries its elements' errors in proportion.", "The formation energy is relative to bcc Rb, bcc Na, bcc V and orthorhombic S₈.", "Our list of phases has no other structure of this formula, so none was compared.", "The gap in r²SCAN+rVV10 is typically 20 to 30% too narrow, by our tests."], "structure": {"cell": {"a": 7.078, "c": 8.362}, "sites": [["Rb", "2a", 0, 0, 0], ["Na", "4d", 0, 0.5, 0.25], ["V", "2b", 0, 0, 0.5], ["S", "8i", 0.1777, 0.1777, 0.3548]], "relaxed_in": "r²SCAN+rVV10", "before_relaxation": {"source": "a calculated one from the Alexandria database", "space_group": "I-42m", "cell": {"a": 7.15, "c": 8.657}, "sites": [["Rb", "2a", 0, 0, 0], ["Na", "4d", 0, 0.5, 0.25], ["V", "2b", 0, 0, 0.5], ["S", "8i", 0.1766, 0.1766, 0.3578]]}}, "values": {"formation_energy_eV_per_atom": -1.26, "energy_above_hull_meV_per_atom": 37, "cohesive_energy_eV_per_atom": 3.8, "band_gap_eV": 1.62, "gap_is_direct": true, "least_direct_gap_eV": 1.62, "density_g_per_cm3": 2.46, "volume_Å3_per_atom": 26.18, "magnetic_order": "none", "dimensions_of_bonding": 3, "is_polar": false, "nearest_neighbours_Å": {"V–S": 2.15, "Na–S": 2.75, "Rb–S": 3.45}, "neighbours": {"Rb": "8 S (4 at 3.45 and 4 at 3.46 Å) [RbS₈ triangular dodecahedron]", "Na": "4 S at 2.75 Å [NaS₄, with angles of 96 and 143°]", "V": "4 S at 2.15 Å [VS₄ tetrahedron]", "S": "1 V at 2.15 Å, 2 Na at 2.75 Å and 2 Rb at 3.45 and 3.46 Å"}, "lowest_mixture_of_other_formulas": [{"formula": "Na3VS4", "space_group": "P-42_1c", "share_of_atoms": 0.667, "formation_energy_eV_per_atom": -1.242, "structure_is_from": "the Materials Project"}, {"formula": "Rb3VS4", "space_group": "Pnma", "share_of_atoms": 0.333, "formation_energy_eV_per_atom": -1.405, "structure_is_from": "the Materials Project"}], "energy_above_that_mixture_meV_per_atom": 37}, "notes_on_the_results": {"notes": ["Through its 4 S, Na shares corners with 4 Na (Na–S–Na 131°) and 4 V. Through its 4 S, V shares corners with 8 Na. That count leaves out Rb.", "No moments survive from a start with parallel spins.", "The band gap is direct, at the zone-boundary point k = (0, 0, 1). Here k is in the reciprocal axes of the conventional cell."], "on_the_method": {"known_error": "On compounds with a large volume per atom in our tests, it missed measured formation enthalpies by 0.06 eV per atom and volumes by 1.7% on average. Its competing phases and elements may have used any of our builds. Put on one zero, their energies agreed within 0.13 meV per atom in nine of ten, but about one magnetic run in fifty ended in another state."}}, "run_times": {"relaxation_and_ground_state": ["The learned potential PET-OMat, first guess at the structure, which DFT may not use (8 atoms): 7 s on 4 vCPUs (Intel Xeon).", "r²SCAN+rVV10 single point, 2 runs (8 atoms): 16 s (192 k-points) and 20 s (75 k-points, spin-polarised) on 4 vCPUs (Intel Xeon).", "r²SCAN+rVV10 relaxation (8 atoms, 75 k-points, 6 steps): 16 s on 4 vCPUs (Intel Xeon).", "r²SCAN+rVV10 single point with band energies, 2 runs (8 atoms, 75 k-points): 11 s (bands at 3 k-points) and 18 s (bands at 36 k-points) on 4 vCPUs (Intel Xeon).", "Together these used 5.9 vCPU-minutes."]}}